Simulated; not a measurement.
{"formula": "V2RhPd6", "space_group": "C2/m", "property": "orbital make-up of the electronic states", "method": {"name": "r²SCAN, with Löwdin's projections of the states", "program": "our DFT code", "known_error": "In our tests on 61 crystals, our DFT code and VASP agreed within 0.05 eV on a centre and 1 point on a share nine times in ten, but another choice of orbitals often changes a share by 10 to 60% of itself, and typically moves a centre by 0.1 eV, or by 0.3 for an early metal's d and 0.7 for a metal's p."}, "notes": ["Our DFT code projects the states on free atoms' orbitals, made orthogonal by Löwdin's method, and our own script averages over energy, so counts and shares are approximate.", "A shell's centre is the mean energy of the middle 80% of its filled states, over all its element's atoms, and its marks are the means around their 10% and 90% points. Its count includes its share of the bonds, so a formally empty shell has one too.", "Energies are from the Fermi level, and states are counted down to −12 eV, or −17 for V 3d. A shell may have gaps between its marks, so its centre is a mean and needn't be a level. Weight in a distant band can pull a mark far out, and the centre too.", "Densities of states are of both spins, and are converged to about 5%, except beside narrow peaks and in dips. Those at the Fermi level are averaged over about 0.1 eV, so beside a steep edge they take in its tail.", "The rest of the states lies in shells that aren't named, such as most elements' outer s, or in no orbital, as between the atoms. Most metals' empty p shells aren't projected on, so their neighbours' counts and shares take in part of that weight.", "The remaining notes are on the crystal's structure and ground state.", "r²SCAN can give a metal moments that are too large, or that the real one lacks, and can choose the wrong order."], "values": {"filled_shells": {"V 3d": {"electrons_per_atom": 3.7, "centre_eV": -2.05, "lower_mark_eV": -4.8, "upper_mark_eV": -0.2}, "Rh 4d": {"electrons_per_atom": 8.3, "centre_eV": -2.74, "lower_mark_eV": -5.0, "upper_mark_eV": -0.7}, "Pd 4d": {"electrons_per_atom": 9.2, "centre_eV": -3.17, "lower_mark_eV": -5.1, "upper_mark_eV": -1.1}}, "states_at_the_fermi_level_per_eV_per_atom": 0.93, "mean_states_per_eV_per_atom_in_ranges_from_the_fermi_level": {"−1.5 to 0 eV": 1.13, "−0.3 to 0 eV": 0.99, "0 to 0.3 eV": 0.86, "0 to 1.5 eV": 0.86}, "shares_at_the_fermi_level_percent": {"Pd 4d": 39, "V 3d": 37, "Rh 4d": 13, "the rest": 11}, "states_at_the_fermi_level_per_eV_per_atom_of_its_element": {"V 3d": 1.56, "Rh 4d": 1.07, "Pd 4d": 0.55}}, "structure": {"cell": {"a": 11.739, "b": 3.789, "c": 6.15, "beta": 108.39}, "sites": [["V", "4i", 0.4444, 0, 0.68], ["Rh", "2a", 0, 0, 0], ["Pd", "4i", 0.1049, 0, 0.6619], ["Pd", "4i", 0.2176, 0, 0.3359], ["Pd", "4i", 0.3357, 0, 1]], "relaxed_in": "r²SCAN", "starting_structure": "a calculated one from the Alexandria database"}, "ground_state": {"method": "r²SCAN", "program": "our DFT code", "energy_above_hull_meV_per_atom": 41, "magnetic_order": "antiferromagnetic"}, "notes_on_the_results": {"notes": ["Within 1.5 eV of the Fermi level the density of states, per eV and atom and averaged over about 0.1 eV, is highest (1.54) at −1.40 eV. Within 1.5 eV of the Fermi level it is lowest (0.77) at +0.75 eV."]}, "run_times": {"this_property": ["Our DFT code, r²SCAN single point with density of states, 2 runs (18 atoms, 252 k-points, 1,320-point k-mesh for the density of states, spin-polarised): 4.5 to 5.3 min each on 16 vCPUs (AMD EPYC)."]}}